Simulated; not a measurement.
{"series": "A free film of tetragonal (P4₂/nmc) Hf0.5Zr0.5O2 with (100) faces, 8 layers of cations thick, at its crystal's own lattice, bare", "what_changes": "the cell, in which a larger one allows more reconstructions", "about": "These values are gathered from the members' own records, and the series may have further members that aren't given here. A pair of members is compared in the methods that have both. The methods disagree on it if two put it in opposite orders, each by more than any stated margin, and it's otherwise too close to tell if one is within that margin. Signs are counted likewise. A percentage is null where the mean size is within the margin. Agreement between methods doesn't show that they're right.", "quantities": [{"quantity": "the mean surface energy of its two faces, in J/m²", "methods_and_checks": ["Single points, in VASP unless another code is named, on r²SCAN+rVV10 structures that the learned potential PET-MAD searched, at 0 K with static nuclei. One-shot HSE06 is HSE06's energy and levels on r²SCAN+rVV10's orbitals, without self-consistency. r²SCAN+rVV10's bare surface energies, as means over Wulff shapes, against 17 measured on oxides, nearly all by calorimetry on powders: 28% off on average (our mark is 25%), and 7 are too large in size; the changes between them are 79% off (mark 50%), and 37 of 49 go the right way. This missed our marks. The measurements disagree too: monoclinic ZrO2 has 3.45 J/m² by its heat of solution (Radha et al., 2009), and 1.93 by that of adsorbing water (Drazin and Castro, 2015). r²SCAN+rVV10's shifts of the outer atoms, against 18 from diffraction on TiO2, Al2O3, MgO and ZnO: 64% off on average (our mark is 40%), and 12 are too large in size; 16 of 18 have the right sign. This missed our marks. A search with twice the effort, from another seed, found a lower form, by over 0.02 J/m², in 0 of 40 bare films that keep their phase. The largest gain was 0.00 J/m², or 0% of their mean surface energy. The records give the forms so found, but a film with no such start may have missed as much."], "members": [{"member": "1×1", "note": "A film that we count as having left this phase is 0.30 J/m² lower in r²SCAN+rVV10. Any faces with which it leaves its phase are passed over, so its faces needn't be those that it has at other thicknesses.", "r²SCAN+rVV10": 1.901, "r²SCAN": 1.646, "PBEsol": 1.55, "LDA": 1.832, "one-shot HSE06": 1.544, "HSE06": 1.543}, {"member": "1×2", "note": "A film that we count as having left this phase is 0.25 J/m² lower in r²SCAN+rVV10. Any faces with which it leaves its phase are passed over, so its faces needn't be those that it has at other thicknesses.", "r²SCAN+rVV10": 1.856, "r²SCAN": 1.599, "PBEsol": 1.499, "LDA": 1.765, "one-shot HSE06": 1.485}, {"member": "2×1", "note": "A film that we count as having left this phase is 0.35 J/m² lower in r²SCAN+rVV10. Any faces with which it leaves its phase are passed over, so its faces needn't be those that it has at other thicknesses.", "r²SCAN+rVV10": 1.901, "r²SCAN": 1.646, "PBEsol": 1.549, "LDA": 1.832, "one-shot HSE06": 1.543}], "agreement": {"margin": 0.02, "all methods": {"on_each_member's_sign": {"agree": 3, "disagree": 0}, "on_each_pair's_order": {"agree": 2, "disagree": 0, "too_close_to_tell": 1}}, "r²SCAN against r²SCAN+rVV10": {"on_each_member's_sign": {"agree": 3, "disagree": 0}, "on_each_pair's_order": {"agree": 2, "disagree": 0, "too_close_to_tell": 1}, "mean_difference": -0.256, "mean_absolute_difference_as_percent_of_the_mean_size": 13.6, "mean_absolute_difference_in_changes_between_members_as_percent_of_their_mean_size": 4.4}, "PBEsol against r²SCAN+rVV10": {"on_each_member's_sign": {"agree": 3, "disagree": 0}, "on_each_pair's_order": {"agree": 2, "disagree": 0, "too_close_to_tell": 1}, "mean_difference": -0.353, "mean_absolute_difference_as_percent_of_the_mean_size": 18.7, "mean_absolute_difference_in_changes_between_members_as_percent_of_their_mean_size": 13.3}, "LDA against r²SCAN+rVV10": {"on_each_member's_sign": {"agree": 3, "disagree": 0}, "on_each_pair's_order": {"agree": 2, "disagree": 0, "too_close_to_tell": 1}, "mean_difference": -0.0763, "mean_absolute_difference_as_percent_of_the_mean_size": 4.0, "mean_absolute_difference_in_changes_between_members_as_percent_of_their_mean_size": 48.9}, "one-shot HSE06 against r²SCAN+rVV10": {"on_each_member's_sign": {"agree": 3, "disagree": 0}, "on_each_pair's_order": {"agree": 2, "disagree": 0, "too_close_to_tell": 1}, "mean_difference": -0.362, "mean_absolute_difference_as_percent_of_the_mean_size": 19.2, "mean_absolute_difference_in_changes_between_members_as_percent_of_their_mean_size": 31.1}}}, {"quantity": "the film's energy over the compound's usual crystal, in meV per cation", "methods_and_checks": ["Single points, in VASP unless another code is named, on r²SCAN+rVV10 structures that the learned potential PET-MAD searched, at 0 K with static nuclei. One-shot HSE06 is HSE06's energy and levels on r²SCAN+rVV10's orbitals, without self-consistency. r²SCAN+rVV10's bare surface energies, as means over Wulff shapes, against 17 measured on oxides, nearly all by calorimetry on powders: 28% off on average (our mark is 25%), and 7 are too large in size; the changes between them are 79% off (mark 50%), and 37 of 49 go the right way. This missed our marks. The measurements disagree too: monoclinic ZrO2 has 3.45 J/m² by its heat of solution (Radha et al., 2009), and 1.93 by that of adsorbing water (Drazin and Castro, 2015). r²SCAN+rVV10's shifts of the outer atoms, against 18 from diffraction on TiO2, Al2O3, MgO and ZnO: 64% off on average (our mark is 40%), and 12 are too large in size; 16 of 18 have the right sign. This missed our marks. A search with twice the effort, from another seed, found a lower form, by over 0.02 J/m², in 0 of 40 bare films that keep their phase. The largest gain was 0.00 J/m², or 0% of their mean surface energy. The records give the forms so found, but a film with no such start may have missed as much."], "members": [{"member": "1×1", "note": "A film that we count as having left this phase is 0.30 J/m² lower in r²SCAN+rVV10. Any faces with which it leaves its phase are passed over, so its faces needn't be those that it has at other thicknesses.", "r²SCAN+rVV10": 644.7, "r²SCAN": 590.0, "PBEsol": 555.1, "LDA": 614.6, "one-shot HSE06": 572.2, "HSE06": 570.9}, {"member": "1×2", "note": "A film that we count as having left this phase is 0.25 J/m² lower in r²SCAN+rVV10. Any faces with which it leaves its phase are passed over, so its faces needn't be those that it has at other thicknesses.", "r²SCAN+rVV10": 631.8, "r²SCAN": 576.4, "PBEsol": 540.4, "LDA": 595.3, "one-shot HSE06": 555.3}, {"member": "2×1", "note": "A film that we count as having left this phase is 0.35 J/m² lower in r²SCAN+rVV10. Any faces with which it leaves its phase are passed over, so its faces needn't be those that it has at other thicknesses.", "r²SCAN+rVV10": 644.7, "r²SCAN": 589.9, "PBEsol": 555.0, "LDA": 614.7, "one-shot HSE06": 572.1}], "agreement": {"margin": 3.0, "all methods": {"on_each_member's_sign": {"agree": 3, "disagree": 0}, "on_each_pair's_order": {"agree": 2, "disagree": 0, "too_close_to_tell": 1}}, "r²SCAN against r²SCAN+rVV10": {"on_each_member's_sign": {"agree": 3, "disagree": 0}, "on_each_pair's_order": {"agree": 2, "disagree": 0, "too_close_to_tell": 1}, "mean_difference": -55.0, "mean_absolute_difference_as_percent_of_the_mean_size": 8.6, "mean_absolute_difference_in_changes_between_members_as_percent_of_their_mean_size": 5.4}, "PBEsol against r²SCAN+rVV10": {"on_each_member's_sign": {"agree": 3, "disagree": 0}, "on_each_pair's_order": {"agree": 2, "disagree": 0, "too_close_to_tell": 1}, "mean_difference": -90.2, "mean_absolute_difference_as_percent_of_the_mean_size": 14.1, "mean_absolute_difference_in_changes_between_members_as_percent_of_their_mean_size": 14.0}, "LDA against r²SCAN+rVV10": {"on_each_member's_sign": {"agree": 3, "disagree": 0}, "on_each_pair's_order": {"agree": 2, "disagree": 0, "too_close_to_tell": 1}, "mean_difference": -32.2, "mean_absolute_difference_as_percent_of_the_mean_size": 5.0, "mean_absolute_difference_in_changes_between_members_as_percent_of_their_mean_size": 50.4}, "one-shot HSE06 against r²SCAN+rVV10": {"on_each_member's_sign": {"agree": 3, "disagree": 0}, "on_each_pair's_order": {"agree": 2, "disagree": 0, "too_close_to_tell": 1}, "mean_difference": -73.9, "mean_absolute_difference_as_percent_of_the_mean_size": 11.5, "mean_absolute_difference_in_changes_between_members_as_percent_of_their_mean_size": 31.0}}}, {"quantity": "the film's gap, in eV", "methods_and_checks": ["Single points, in VASP unless another code is named, on r²SCAN+rVV10 structures that the learned potential PET-MAD searched, at 0 K with static nuclei. One-shot HSE06 is HSE06's energy and levels on r²SCAN+rVV10's orbitals, without self-consistency. The crystals' ionisation energies in HSE06, one-shot or self-consistent, against 9 from photoemission on oxides and GaN: 7% off on average (our mark is 10%), and 3 are too large in size; the changes between them are 71% off (mark 50%), and 24 of 27 go the right way. This missed our marks. A search with twice the effort, from another seed, found a lower form, by over 0.02 J/m², in 0 of 40 bare films that keep their phase. The largest gain was 0.00 J/m², or 0% of their mean surface energy. The records give the forms so found, but a film with no such start may have missed as much. One-shot gaps are wider than self-consistent ones by 10% in TiO2, 32% in CeO2, and within 5% of them in our other compounds that had both."], "members": [{"member": "1×1", "note": "A film that we count as having left this phase is 0.30 J/m² lower in r²SCAN+rVV10. Any faces with which it leaves its phase are passed over, so its faces needn't be those that it has at other thicknesses.", "r²SCAN+rVV10": 3.65, "one-shot HSE06": 4.87, "HSE06": 4.75}, {"member": "1×2", "note": "A film that we count as having left this phase is 0.25 J/m² lower in r²SCAN+rVV10. Any faces with which it leaves its phase are passed over, so its faces needn't be those that it has at other thicknesses.", "r²SCAN+rVV10": 3.5, "one-shot HSE06": 4.7}, {"member": "2×1", "note": "A film that we count as having left this phase is 0.35 J/m² lower in r²SCAN+rVV10. Any faces with which it leaves its phase are passed over, so its faces needn't be those that it has at other thicknesses.", "r²SCAN+rVV10": 3.65, "one-shot HSE06": 4.86}], "agreement": {"margin": 0.05, "all methods": {"on_each_member's_sign": {"agree": 3, "disagree": 0}, "on_each_pair's_order": {"agree": 2, "disagree": 0, "too_close_to_tell": 1}}, "one-shot HSE06 against r²SCAN+rVV10": {"on_each_member's_sign": {"agree": 3, "disagree": 0}, "on_each_pair's_order": {"agree": 2, "disagree": 0, "too_close_to_tell": 1}, "mean_difference": 1.21, "mean_absolute_difference_as_percent_of_the_mean_size": 33.6, "mean_absolute_difference_in_changes_between_members_as_percent_of_their_mean_size": 13.3}}}, {"quantity": "the crystal's ionisation energy through the film's faces, as their mean, in eV", "methods_and_checks": ["Single points, in VASP unless another code is named, on r²SCAN+rVV10 structures that the learned potential PET-MAD searched, at 0 K with static nuclei. One-shot HSE06 is HSE06's energy and levels on r²SCAN+rVV10's orbitals, without self-consistency. The crystals' ionisation energies in HSE06, one-shot or self-consistent, against 9 from photoemission on oxides and GaN: 7% off on average (our mark is 10%), and 3 are too large in size; the changes between them are 71% off (mark 50%), and 24 of 27 go the right way. This missed our marks. A search with twice the effort, from another seed, found a lower form, by over 0.02 J/m², in 0 of 40 bare films that keep their phase. The largest gain was 0.00 J/m², or 0% of their mean surface energy. The records give the forms so found, but a film with no such start may have missed as much. One-shot gaps are wider than self-consistent ones by 10% in TiO2, 32% in CeO2, and within 5% of them in our other compounds that had both."], "members": [{"member": "1×1", "note": "A film that we count as having left this phase is 0.30 J/m² lower in r²SCAN+rVV10. Any faces with which it leaves its phase are passed over, so its faces needn't be those that it has at other thicknesses.", "r²SCAN+rVV10": 7.23, "one-shot HSE06": 7.93, "HSE06": 7.9}, {"member": "1×2", "note": "A film that we count as having left this phase is 0.25 J/m² lower in r²SCAN+rVV10. Any faces with which it leaves its phase are passed over, so its faces needn't be those that it has at other thicknesses.", "r²SCAN+rVV10": 6.93, "one-shot HSE06": 7.63}, {"member": "2×1", "note": "A film that we count as having left this phase is 0.35 J/m² lower in r²SCAN+rVV10. Any faces with which it leaves its phase are passed over, so its faces needn't be those that it has at other thicknesses.", "r²SCAN+rVV10": 7.22, "one-shot HSE06": 7.92}], "agreement": {"margin": 0.05, "all methods": {"on_each_member's_sign": {"agree": 3, "disagree": 0}, "on_each_pair's_order": {"agree": 2, "disagree": 0, "too_close_to_tell": 1}}, "one-shot HSE06 against r²SCAN+rVV10": {"on_each_member's_sign": {"agree": 3, "disagree": 0}, "on_each_pair's_order": {"agree": 2, "disagree": 0, "too_close_to_tell": 1}, "mean_difference": 0.7, "mean_absolute_difference_as_percent_of_the_mean_size": 9.8, "mean_absolute_difference_in_changes_between_members_as_percent_of_their_mean_size": 0.0}}}, {"quantity": "the mean surface stress, in N/m", "methods_and_checks": ["Single points, in VASP unless another code is named, on r²SCAN+rVV10 structures that the learned potential PET-MAD searched, at 0 K with static nuclei. One-shot HSE06 is HSE06's energy and levels on r²SCAN+rVV10's orbitals, without self-consistency. It hasn't been checked against measurements. A search with twice the effort, from another seed, found a lower form, by over 0.02 J/m², in 0 of 40 bare films that keep their phase. The largest gain was 0.00 J/m², or 0% of their mean surface energy. The records give the forms so found, but a film with no such start may have missed as much."], "members": [{"member": "1×1", "note": "A film that we count as having left this phase is 0.30 J/m² lower in r²SCAN+rVV10. Any faces with which it leaves its phase are passed over, so its faces needn't be those that it has at other thicknesses.", "r²SCAN+rVV10": 5.2}, {"member": "1×2", "note": "A film that we count as having left this phase is 0.25 J/m² lower in r²SCAN+rVV10. Any faces with which it leaves its phase are passed over, so its faces needn't be those that it has at other thicknesses.", "r²SCAN+rVV10": 4.11}, {"member": "2×1", "note": "A film that we count as having left this phase is 0.35 J/m² lower in r²SCAN+rVV10. Any faces with which it leaves its phase are passed over, so its faces needn't be those that it has at other thicknesses.", "r²SCAN+rVV10": 5.16}]}]}